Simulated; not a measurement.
{"formula": "Cu2HgGeSe2S2", "space_group": "Fmm2", "property": "Raman spectrum", "method": {"name": "harmonic modes at Γ, from force constants, Born charges and Raman tensors by perturbation theory in r²SCAN, with Placzek's formula for a powder's areas at 532 nm and 300 K, off resonance", "program": "The DFT code, with our own scripts for the modes, their symmetries and their areas", "known_error": "In our tests on 40 insulators, half of 110 measured Raman lines were met within 1.4%, and nine in ten within 7%."}, "notes": ["Strongest means of largest area. Widths aren't calculated, and a narrow line may stand taller.", "Only a few kinds of bond are examined in naming a mode's motion, so it may also stretch others.", "Copper's filled 3d levels lie too high in r²SCAN, which often makes the gap far too narrow, so the electrons' response may be several times too large.", "Stability away from Γ wasn't calculated.", "The values leave out spin–orbit coupling.", "The remaining notes are on the crystal's structure and ground state.", "r²SCAN puts Cu's and Ag's filled d levels too high, so such a compound's gap is typically 0.6 to 1.1 eV too narrow, and can close."], "caution": "Some of these results are doubtful; see the notes after them.", "structure": {"cell": {"a": 7.966, "b": 8.006, "c": 10.794}, "sites": [["Cu", "8b", 0.25, 0.25, 0], ["Hg", "4a", 0, 0, 0.2334], ["Ge", "4a", 0, 0, 0.7306], ["Se", "8c", 0, 0.2288, 0.8725], ["S", "8d", 0.2246, 0, 0.6008]], "relaxed_in": "r²SCAN", "starting_structure": "a calculated one from the Open Quantum Materials Database"}, "values": {"lines_allowed_by_symmetry": 21, "strongest_line_cm-1": null, "strongest_line_percent_of_area": null, "strongest_line_efficiency_1e-9_per_cm_per_sr": null, "total_efficiency_1e-9_per_cm_per_sr": null, "lines": [{"frequency_cm-1": 34, "symmetry": "B1", "area_percent_of_strongest": null, "kinetic_energy_and_motion": "Hg 55%, Cu 23%, Se 20%"}, {"frequency_cm-1": 42, "symmetry": "B2", "area_percent_of_strongest": null, "kinetic_energy_and_motion": "Hg 41%, Cu 38%"}, {"frequency_cm-1": 50, "symmetry": "A1", "area_percent_of_strongest": null, "kinetic_energy_and_motion": "Hg 59%, Ge 18%"}, {"frequency_cm-1": 69, "symmetry": "A2", "area_percent_of_strongest": null, "kinetic_energy_and_motion": "Cu 84%"}, {"frequency_cm-1": 97, "symmetry": "B2", "area_percent_of_strongest": null, "kinetic_energy_and_motion": "Cu 53%, Se 26%, Ge 18%"}, {"frequency_cm-1": 99, "symmetry": "B1", "area_percent_of_strongest": null, "kinetic_energy_and_motion": "Cu 48%, Ge 33%, S 15%"}, {"frequency_cm-1": 132, "symmetry": "B2", "area_percent_of_strongest": null, "kinetic_energy_and_motion": "Cu 50%, Se 24%, Hg 19%"}, {"frequency_cm-1": 139, "symmetry": "A1", "area_percent_of_strongest": null, "kinetic_energy_and_motion": "Cu 73%, Se 17%"}, {"frequency_cm-1": 142, "symmetry": "B1", "area_percent_of_strongest": null, "kinetic_energy_and_motion": "Cu 64%, S 15%"}, {"frequency_cm-1": 176, "symmetry": "B2", "area_percent_of_strongest": null, "kinetic_energy_and_motion": "Se 72%, Cu 18%"}, {"frequency_cm-1": 178, "symmetry": "B1", "area_percent_of_strongest": null, "kinetic_energy_and_motion": "Se 51%, Cu 36%"}, {"frequency_cm-1": 180, "symmetry": "A2", "area_percent_of_strongest": null, "kinetic_energy_and_motion": "Se 86%"}, {"frequency_cm-1": 183, "symmetry": "A1", "area_percent_of_strongest": null, "kinetic_energy_and_motion": "Se 88%"}, {"frequency_cm-1": 233, "symmetry": "B1", "area_percent_of_strongest": null, "kinetic_energy_and_motion": "S 82%"}, {"frequency_cm-1": 238, "symmetry": "A1", "area_percent_of_strongest": null, "kinetic_energy_and_motion": "Se 54%, Ge 26%, S 19%"}, {"frequency_cm-1": 253, "symmetry": "B2", "area_percent_of_strongest": null, "kinetic_energy_and_motion": "Ge 51%, Se 25%, S 18%"}, {"frequency_cm-1": 253, "symmetry": "A1", "area_percent_of_strongest": null, "kinetic_energy_and_motion": "S 91%"}, {"frequency_cm-1": 261, "symmetry": "B2", "area_percent_of_strongest": null, "kinetic_energy_and_motion": "S 58%, Se 18%, Cu 16%; stretches Cu–S"}, {"frequency_cm-1": 288, "symmetry": "A2", "area_percent_of_strongest": null, "kinetic_energy_and_motion": "S 96%; stretches Cu–S"}, {"frequency_cm-1": 334, "symmetry": "B1", "area_percent_of_strongest": null, "kinetic_energy_and_motion": "S 73%, Ge 27%; stretches Ge–S"}, {"frequency_cm-1": 338, "symmetry": "A1", "area_percent_of_strongest": null, "kinetic_energy_and_motion": "S 73%, Ge 25%; stretches Ge–S"}], "optical_modes_by_where_symmetry_allows_them": {"Raman": "3A2", "Raman and infrared": "6A1 + 6B1 + 6B2"}, "mean_electronic_permittivity": null}, "ground_state": {"method": "r²SCAN", "program": "dft", "energy_above_hull_meV_per_atom": 23, "magnetic_order": "none"}, "notes_on_the_results": {"notes": ["In r²SCAN the crystal has almost no gap, so any laser would be in resonance.", "In r²SCAN the least direct gap is only 0.22 eV, under our limit of 0.3 eV, below which the response to a field may not be converged.", "In r²SCAN the least direct gap is only 0.22 eV, under our limit of 0.7 eV, below which a response of third order depends strongly on the gap, and may not be converged. So the lines' areas, the permittivity and any longitudinal frequency are unsettled, and nothing that rests on them counts as a value.", "Its lines under 50 cm⁻¹ aren't counted among the strongest, in the shares or in the efficiencies. They lie close to the laser's own line, and their areas go nearly as the inverse square of an unsure frequency. As calculated, and in percent of the strongest line above 50 cm⁻¹, those areas are 12 at 34 and 5 at 42 cm⁻¹.", "By the unsettled areas, the line of largest area above 50 cm⁻¹, at 238 cm⁻¹ and of symmetry A1, has an efficiency of 60290 × 10⁻⁹ per cm and steradian, and 18% of the area of all the transverse lines above 50 cm⁻¹. Together, they have 341216 × 10⁻⁹ per cm and steradian.", "The line at 50 cm⁻¹ is 97% as strong as the strongest, so a small error could make them change places.", "In the vibration at 238 cm⁻¹, with the largest move of an atom taken as 0.1 Å, the first-order changes of length include +0.02 Å for Ge–S (2.27 Å long), −0.05 Å for Cu–S (2.29 Å long), +0.16 Å for Ge–Se (2.39 Å long) and −0.04 Å for Cu–Se (2.43 Å long).", "With a least direct gap of only 0.22 eV in r²SCAN, the Raman strengths are rough, and in our test a gap of 1.2 eV gave ZnO the wrong strongest line. They grow fast as a gap narrows, so any error in the gap shows in them, and a laser of 2.33 eV that is near the real gap, or above it, gives other strengths, by resonance.", "Polar modes are given at their transverse frequencies, with only the Raman area that is scattered within about 15 cm⁻¹ of those. Their longitudinal and oblique waves scatter at other frequencies, up to 352 cm⁻¹, and are left out of the lines, the total and the shares."]}, "run_times": {"this_property": ["r²SCAN DFPT Γ-point phonons with their ground state, 2 runs (8 atoms): 41 s (245 k-points) and 1.9 min (864 k-points) on 16 vCPUs (AMD EPYC).", "r²SCAN DFPT Γ-point phonons, permittivity and Born charges with their ground state (8 atoms, 245 k-points, 11×11×11 k-mesh for the density and further k-points of its own for the field's response): 2.1 min on 16 vCPUs (AMD EPYC).", "r²SCAN DFPT Raman tensors and χ⁽²⁾ with their ground state (8 atoms, 4×4×4 k-mesh, 8×8×8 k-mesh for the density and further k-points of its own for the field's response): 9.7 min on 16 vCPUs (AMD EPYC).", "Together these used 3.8 vCPU-hours."]}}